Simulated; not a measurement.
{"formula": "Th4GeTe4", "space_group": "C2/m", "property": "optical response and colour of a metal", "method": {"name": "r²SCAN+rVV10", "program": "dft", "known_error": "In our tests on 21 metals, its reflectance near 633 nm missed the measured one by 4 percentage points in the median, but by 19 to 28 in copper, TiN and AuAl₂, and in an earlier test by 38 in VN."}, "notes": ["The spectrum is that of independent particles, without local fields or spin–orbit coupling. The free electrons' damping isn't calculated, but taken as 0.1 eV. The transitions between bands are smeared by 0.1 eV, and their lifetimes, which would smooth peaks and dips, are left out.", "A reflectance is a flat surface's at normal incidence, and the colour is that of its mirror reflection in daylight. They and ε are means over polarisations. The film is free-standing and has that mean ε, and the sunlight is AM1.5G. The sphere is far smaller than the wavelength, and a value for a range is a mean over photon energy. The dip is the lowest clear local minimum from 390 to 750 nm, and its place is only rough.", "The lowest plasmon is taken as the first energy at which ε₁ rises through zero with an ε₂ under 2, or under 5 if that zero is sharp. The strongest peak of energy loss can lie far higher. Over 8 eV ε₁ often grazes zero, so the plasmon can be many eV wide, and another zero could have counted. Its energy hasn't been tested against measurement."], "values": {"unscreened_plasma_energy_of_free_electrons_eV": 2.29, "least_unscreened_plasma_energy_over_polarisations_eV": 1.16, "polarisation_of_plasmon_and_onset": "in the direction in which the crystal conducts best", "lowest_plasmon_eV": 15.52, "interband_onset_eV": null, "reflectance_percent": {"450 nm": 31, "550 nm": 26, "633 nm": 23, "650 nm": 21}, "permittivity_at_633_nm": {"ε1": 5.8, "ε2": 4.0}, "dip_in_reflectance": {"wavelength_nm": 700, "reflectance_percent": 19}, "interband_ε2": {"0.5 eV": 22, "0.75 eV": 30, "1 eV": 23, "1.25 eV": 11, "1.5 eV": 5.7, "2 eV": 4.2, "3 eV": 8.1, "5 eV": 9.5}, "colour_CIELAB": {"L*": 58, "a*": -1, "b*": -7, "C*": 7}, "sunlight_absorbed_by_an_opaque_piece_percent": 60, "daylight_through_a_10_nm_film_percent": 58, "width_of_hyperbolic_range_eV": 0.22, "absorption_of_a_small_sphere_in_water_um2_per_um3": {"400 to 700 nm": 9.4, "700 to 1350 nm": 14}, "mean_interband_ε2_from_800_to_2500_nm": 19}, "structure": {"cell": {"a": 14.54, "b": 4.372, "c": 10.831, "beta": 120.17}, "sites": [["Th", "4i", 0.1887, 0, 0.2831], ["Th", "4i", 0.4081, 0, 0.0871], ["Ge", "2a", 0, 0, 0], ["Te", "4i", 0.1845, 0, 0.7848], ["Te", "4i", 0.4006, 0, 0.5913]], "relaxed_in": "r²SCAN+rVV10", "starting_structure": "a calculated one from the Alexandria database"}, "ground_state": {"method": "r²SCAN+rVV10", "program": "dft", "energy_above_hull_meV_per_atom": 4, "magnetic_order": "none"}, "notes_on_the_results": {"notes": ["The free electrons' plasma energy is 2.29 eV (3.1 along b, 2.2 along a and 1.2 perpendicular to the ab plane). The plasmon is given for light polarised in the direction in which the crystal conducts best. That polarisation's ε₁ first rises through zero at 1.49 eV, but with an ε₂ of 3.0 that is too damped to count as a plasmon. With such a loss a zero counts only if its width is under a fifth of its energy, and this one's width is 0.37 eV. The lowest zero that is sharp, or has little loss, is the plasmon at 15.52 eV.", "Up to 8 eV, the mean ε₂ of the transitions between bands has local peaks of 11 at 3.5 eV and 11 at 6.0 eV. For light polarised in the direction in which the crystal conducts best, the ε₂ of the transitions between bands is already over 1 at 0.3 eV, the lowest energy that is looked at, so no onset is given. A clear window, in which it stays under 1 just above the plasmon, is looked for only where the plasmon lies under 5 eV.", "At 633 nm, depending on the polarisation, the reflectance runs from 21 to 26%, a contrast of 6 points by the unrounded values.", "Between 0.5 and 5 eV, a small sphere of it in water absorbs with its most prominent peak at 1.37 eV, where its cross-section for each volume is 25 μm² per μm³ and ε is −2.4 + 3.3i for the polarisation that absorbs most. By 5 eV that cross-section has risen further, to 40. The sphere's plasmon needs ε₁ near −3.5 and a small ε₂.", "From 0.45 eV to 0.67 eV the crystal is hyperbolic: ε₁ is negative for one polarisation and positive for another, and in both larger in size than ε₂. The loss matters least at 0.56 eV, where ε is −41 + 34i along b and 29 + 11i at 48° from c. Its lower end is set by the negative ε₁, and just beyond it ε is −65 + 65i along b. Its upper end is set by the negative ε₁, and just beyond it ε is −26 + 26i along b."]}, "run_times": {"this_property": ["r²SCAN+rVV10 single point with independent-particle optics (9 atoms, 216 k-points, 108-point k-mesh for the optics, 192 bands, k·p interpolation between the k-points): 1.9 min on 16 vCPUs (Intel Xeon)."]}}